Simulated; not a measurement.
{"title": "Bi dissolved in C49 TiSi₂", "series": ["Bi in silicides, on a metal's site", "Bi in silicides, on a non-metal's site", "Guests in C49 TiSi₂, on the Si site", "Guests in C49 TiSi₂, on the Ti site"], "method": "Plane-wave PAW DFT in our DFT code, in a neutral periodic cell of the ideal crystal, of fixed size, at 0 K, with no zero-point energy or spin–orbit coupling. The learned potential PET-OMat-S 1.0 proposed starting structures, and gives none of the values. r²SCAN relaxed them with quicker settings: a 2×2×2 k-mesh, a smearing of 0.2 eV, coarser grids, larger cores for a host's late metals, and plane waves that fade out around 390 eV. r²SCAN's energies are single points at those structures, on a 5×5×5 mesh (interpolated from a coarser one) with that cutoff at 390 eV and a search for lower electronic and magnetic states, and are extrapolated from a smearing of 0.1 eV to none. PBEsol, RPBE and optB86b-vdW gave single points on the coarse mesh, with spin only where r²SCAN has moments and with those structures stretched to each one's own lattice, and take r²SCAN's correction for the mesh.", "definitions": "A solution energy is that of putting one guest atom in the crystal, and is positive where that costs energy. The guest comes from rhombohedral Bi. A removed host atom goes to a reservoir at either of two limits. Each is where the host meets that pure element (hexagonal close-packed Ti; diamond-cubic Si) or, if that comes first, where the other element's vacancies cost nothing. Each method has its own limits, which are named as in r²SCAN. These are outer bounds, which ignore antisites, the host's other compounds and any that the guest would form. A relaxation volume is by how much the defect would swell the crystal at a fixed shape (which the bulk modulus also assumes), from the cell's pressure. The strain energy is roughly what that swelling would take off the solution energy, and hasn't been taken off. A route's highest saddle includes the making of any vacancy, and so is its activation energy in equilibrium, along its easiest direction. Routes and sites that aren't listed aren't compared, and may be lower.", "known_errors": "These solution energies haven't been checked against measurements. In compounds, activation energies were on average 51% off the measured ones, and 9 of 10 were too high. That misses our mark for the values. In tests, a final mesh 1.6 times as dense moved 9 solution energies by 0.03 eV on average (0.9% of their size, and 0.06 eV at most). Cells of twice the size moved 15 solution energies by 0.05 eV on average (1.4% of their size, and 0.19 eV at most). VASP in our DFT code's place moved 9 solution energies by 0.01 eV on average (0.3% of their size, and 0.03 eV at most).", "host": {"name": "C49 TiSi₂", "structure": "ZrSi₂ type (C49)", "space_group": "Cmcm (63)", "r²SCAN lattice constants, Å": [3.527, 13.514, 3.565], "r²SCAN bulk modulus, GPa": 139, "supercell": "120 sites, at least 13.2 Å from their images", "formation energy, eV per atom": {"r²SCAN": -0.55, "PBEsol": -0.67, "RPBE": -0.52, "optB86b-vdW": -0.57}, "r²SCAN mean Bader charges, e": {"Ti": 1.25, "Si": -0.62}, "r²SCAN chemical potentials, in eV from the pure elements'": {"Ti-rich (where Si vacancies cost nothing)": {"Ti": -0.25, "Si": -0.71}, "Si-rich": {"Ti": -1.66, "Si": 0.0}}}, "sites": {"on the Ti site": {"solution energy, eV": {"against pure Ti": {"r²SCAN": 7.61, "PBEsol": 7.19, "RPBE": 6.76, "optB86b-vdW": 6.93}, "Ti-rich (where Si vacancies cost nothing)": {"r²SCAN": 7.36, "PBEsol": 7.19, "RPBE": 6.57, "optB86b-vdW": 6.93}, "Si-rich": {"r²SCAN": 5.95, "PBEsol": 5.17, "RPBE": 5.19, "optB86b-vdW": 5.23}}, "agreement": "r²SCAN, PBEsol, RPBE and optB86b-vdW put its value against pure Ti from 6.76 to 7.61 eV, a spread of 11% of r²SCAN's value.", "in r²SCAN": {"guest's nearest atoms' distances, Å": {"Si": [2.74, 2.75, 2.75, 2.75, 2.76, 2.77, 2.77, 2.78, 3.09, 3.09], "Ti": [3.53, 3.53, 3.54, 3.54, 3.54, 3.56]}, "guest's Bader charge, e": 0.49, "guest's Bader volume, Å³": 18.7, "guest's moment, μB": 0.0, "relaxation volume, Å³": 24.4, "those distances in the perfect crystal, Å": {"Si": [2.58, 2.58, 2.58, 2.58, 2.66, 2.66, 2.66, 2.66, 2.81, 2.81], "Ti": [3.31, 3.31]}, "guest's distance from the site, Å": 0.21, "largest move of a host atom, Å": 0.25, "strain energy of the fixed cell, eV": 0.15, "atoms around the guest (x y z from it, Å)": "Si -0.01 -1.96 1.92; Si 1.90 -1.98 -0.01; Si -0.01 -1.96 -1.93; Si -1.92 -1.98 -0.01; Si 1.85 0.95 1.82; Si -1.86 0.94 1.82; Si 1.85 0.94 -1.84; Si -1.86 0.94 -1.84; Si 1.80 2.51 -0.01; Si -1.81 2.50 -0.01"}}, "on the Si site": {"solution energy, eV": {"against pure Si": {"r²SCAN": 3.01, "PBEsol": 3.01, "RPBE": 2.93, "optB86b-vdW": 2.86}, "Ti-rich (where Si vacancies cost nothing)": {"r²SCAN": 2.31, "PBEsol": 2.0, "RPBE": 2.24, "optB86b-vdW": 2.01}, "Si-rich": {"r²SCAN": 3.01, "PBEsol": 3.01, "RPBE": 2.93, "optB86b-vdW": 2.86}}, "agreement": "r²SCAN, PBEsol, RPBE and optB86b-vdW put its value against pure Si from 2.86 to 3.01 eV, a spread of 5% of r²SCAN's value.", "in r²SCAN": {"guest's nearest atoms' distances, Å": {"Si": [2.69, 2.69, 2.69, 2.69, 3.19, 3.19, 3.21, 3.21], "Ti": [2.75, 2.75, 2.75, 2.75]}, "guest's Bader charge, e": -0.39, "guest's Bader volume, Å³": 21.2, "guest's moment, μB": 0.0, "relaxation volume, Å³": 16.6, "those distances in the perfect crystal, Å": {"Si": [2.51, 2.51, 2.51, 2.51, 3.13, 3.13, 3.15, 3.15], "Ti": [2.66, 2.66, 2.66, 2.66]}, "guest's distance from the site, Å": 0.01, "largest move of a host atom, Å": 0.18, "strain energy of the fixed cell, eV": 0.07, "atoms around the guest (x y z from it, Å)": "Si 1.89 0.01 -1.91; Si -1.89 0.01 -1.91; Si 1.89 0.01 1.91; Si -1.89 0.01 1.91; Ti 1.82 2.06 0.00; Ti -1.82 2.06 0.00; Ti 0.00 -2.04 1.85; Ti 0.00 -2.04 -1.85; Si -1.77 -2.65 0.00; Si 1.77 -2.65 0.00; Si 0.00 2.67 -1.79; Si 0.00 2.67 1.79", "each Wyckoff site's energy over the lowest, with the quicker settings, eV": [["4c", 0.27], ["4c", 0.0]]}}}, "compared": {"Ti-rich (where Si vacancies cost nothing)": {"lowest of these sites": {"r²SCAN": "Si site", "PBEsol": "Si site", "RPBE": "Si site", "optB86b-vdW": "Si site"}, "each route's highest saddle over the guest on its lowest site, or in a pair with a vacancy where that lies lower, eV": {"by Si vacancies": {"r²SCAN": 1.37, "PBEsol": 1.22, "RPBE": 1.19, "optB86b-vdW": 1.17}}, "such a pair's depth under the lowest site, with its vacancy paid for and with no clusters, eV": {"on Si sites": {"r²SCAN": 1.01, "PBEsol": 0.91, "RPBE": 0.93, "optB86b-vdW": 0.97}}}, "Si-rich": {"lowest of these sites": {"r²SCAN": "Si site", "PBEsol": "Si site", "RPBE": "Si site", "optB86b-vdW": "Si site"}, "each route's highest saddle over the guest on its lowest site, or in a pair with a vacancy where that lies lower, eV": {"by Si vacancies": {"r²SCAN": 1.37, "PBEsol": 1.32, "RPBE": 1.19, "optB86b-vdW": 1.17}}, "such a pair's depth under the lowest site, with its vacancy paid for and with no clusters, eV": {"on Si sites": {"r²SCAN": 0.3, "PBEsol": -0.1, "RPBE": 0.24, "optB86b-vdW": 0.12}}}}, "run_times": ["r²SCAN relaxation of the perfect supercell, in our DFT code (120 atoms): 64 s on 16 vCPUs (AMD EPYC).", "r²SCAN single points at the full cutoff, on the fine mesh with a search for lower electronic states, and on the coarse mesh, in our DFT code, 3 runs (120 atoms): 26 to 31 s each on one H100.", "single points in PBEsol, RPBE, optB86b-vdW, in our DFT code, 3 runs (120 atoms): 12 to 14 s each on one H100.", "relaxations of a reference crystal or molecule in each functional, in our DFT code, 8 runs (2 to 8 atoms): 5 to 69 s each on 8 vCPUs (AMD EPYC, Intel Xeon 6975P-C).", "a search for single sites' forms with the learned potential PET-OMat-S 1.0, which only proposes structures, 2 runs (120 atoms): 63 to 92 s each on 4 vCPUs (AMD EPYC).", "r²SCAN relaxations of one site, in our DFT code, 2 runs (120 atoms): 67 to 165 s each on 8 vCPUs (AMD EPYC 9755)."]}